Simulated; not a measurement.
{"formula": "MgMn2O4", "space_group": "I4_1/amd", "property": "phonon spectrum", "method": {"name": "harmonic phonons by finite displacements in r²SCAN+U", "program": "The DFT code for the forces and phonopy 4.13 for the interpolation, with our own scripts for the force constants and sums", "known_error": "In our tests of r²SCAN on magnetic insulators, mostly with a U, the highest optical frequency at Γ, without any longitudinal shift, was typically 1% from the measured one and at worst 35% (17 crystals), and the entropy, which lacks the spins' part, up to 22% too low (4)."}, "notes": ["The force constants are from frozen waves at 5 distinct wavevectors, on a superlattice that is at least 11 Å across.", "Its magnetic state has less symmetry than its space group, as has any distortion that comes with it, which can split modes, and where it makes two kinds of one named point, the softer is listed.", "The LO–TO splitting is from Born charges and ε∞ found by perturbation theory with PBEsol+U, on the crystal as relaxed in PBEsol+U, with a U of 3.9 eV on Mn, so the longitudinal modes and the highest frequency are less sure than the rest.", "The optical frequencies at Γ are without the shift of the longitudinal modes.", "The sums over the modes are given whether or not the crystal survives to each temperature, and leave out anharmonicity, thermal expansion and the spins' part.", "An instability between the calculated wavevectors could be missed, as could a weak one to a uniform strain.", "The Debye temperature is that of a Debye spectrum with the same mean frequency, and can lie far from the usual one, which rests on the sound waves.", "The dispersion's lines are in the reciprocal axes of the conventional cell, and run from Γ up to the wave that doubles the primitive cell. A point with * is interpolated, which is least sure for the lowest branches, and can make a real mode imaginary. At ζ = 0 the longitudinal modes have their shift for that direction. The moments make some equivalent directions unlike. Each line is only one of those, and its indices don't say which.", "Wavevectors q are in the reciprocal axes of the conventional cell.", "The remaining notes are on the crystal's structure and ground state.", "In our tests on oxides, the gap in r²SCAN with a U missed measured ones by 0.5 eV on average, and was about as often too wide as too narrow.", "r²SCAN+U can choose the wrong magnetic order, or give one to a crystal that really has none."], "caution": "The crystal's structure or ground state is in some doubt; see the notes after the results.", "structure": {"origin_choice": 2, "cell": {"a": 5.727, "c": 9.332}, "sites": [["Mg", "4a", 0, 0.75, 0.125], ["Mn", "8d", 0, 0, 0.5], ["O", "16h", 0, 0.0243, 0.2538]], "relaxed_in": "r²SCAN+U (U = 1.7 eV on Mn)", "starting_structure": "a measured one from the Crystallography Open Database"}, "values": {"has_imaginary_modes": false, "highest_frequency_cm-1": 722, "optical_frequencies_at_gamma_cm-1": [134, 135, 178, 202, 203, 227, 228, 247, 252, 262, 276, 282, 283, 306, 310, 317, 325, 371, 385, 394, 422, 425, 433, 438, 459, 477, 494, 496, 527, 528, 532, 584, 586, 619, 632, 633, 641, 648, 673], "highest_longitudinal_frequency_at_gamma_cm-1": 722, "frequencies_at_zone_boundary_cm-1": {"q = (1/2, 0, 1/2)": [93, 100, 140, 147, 149, 168, 191, 208, 226, 228, 252, 268, 274, 274, 291, 296, 300, 314, 351, 364, 370, 381, 388, 399, 408, 444, 446, 450, 454, 491, 522, 542, 574, 579, 580, 595, 604, 612, 634, 645, 687, 704], "q = (0, 0, 1)": [111, 111, 120, 120, 178, 178, 187, 187, 253, 253, 259, 259, 265, 265, 306, 306, 311, 311, 349, 349, 374, 374, 378, 378, 418, 418, 494, 494, 501, 501, 506, 506, 531, 531, 582, 582, 635, 635, 640, 640, 666, 666], "q = (1/2, 1/2, 0)": [128, 128, 164, 164, 175, 175, 224, 224, 229, 229, 239, 239, 278, 278, 279, 279, 305, 305, 336, 336, 376, 376, 396, 396, 431, 431, 448, 448, 469, 469, 569, 569, 594, 594, 601, 601, 609, 609, 632, 632, 656, 656]}, "dispersion_cm-1": {"(ζ, 0, 0)": {"ζ = 0": [0, 0, 0, 134, 136, 179, 202, 203, 227, 228, 247, 252, 262, 278, 283, 290, 306, 310, 317, 325, 371, 385, 394, 422, 427, 433, 438, 459, 477, 495, 527, 528, 532, 582, 584, 586, 619, 633, 641, 648, 673, 722], "ζ = 1/2*": [89, 113, 137, 142, 152, 170, 191, 209, 218, 229, 251, 271, 272, 278, 282, 297, 302, 335, 347, 351, 364, 382, 390, 394, 405, 444, 448, 449, 459, 491, 522, 541, 575, 579, 580, 599, 599, 620, 633, 645, 674, 713], "ζ = 1": [111, 111, 120, 120, 178, 178, 187, 187, 253, 253, 259, 259, 265, 265, 306, 306, 311, 311, 349, 349, 374, 374, 378, 378, 418, 418, 494, 494, 501, 501, 506, 506, 531, 531, 582, 582, 635, 635, 640, 640, 666, 666]}, "(ζ, ζ, 0)": {"ζ = 0": [0, 0, 0, 134, 135, 178, 202, 203, 227, 228, 247, 252, 262, 276, 283, 292, 306, 310, 317, 325, 371, 385, 394, 422, 428, 433, 438, 459, 477, 496, 527, 528, 532, 580, 584, 586, 619, 633, 641, 648, 673, 722], "ζ = 1/4*": [81, 100, 139, 142, 160, 185, 196, 199, 214, 220, 233, 247, 262, 267, 271, 293, 304, 318, 347, 365, 382, 386, 394, 400, 408, 421, 440, 459, 475, 514, 514, 546, 553, 582, 590, 604, 613, 621, 634, 642, 669, 707], "ζ = 1/2": [128, 128, 164, 164, 175, 175, 224, 224, 229, 229, 239, 239, 278, 278, 279, 279, 305, 305, 336, 336, 376, 376, 396, 396, 431, 431, 448, 448, 469, 469, 569, 569, 594, 594, 601, 601, 609, 609, 632, 632, 656, 656]}, "(0, 0, ζ)": {"ζ = 0": [0, 0, 0, 134, 135, 178, 202, 203, 227, 245, 247, 252, 262, 276, 282, 283, 310, 317, 325, 371, 380, 385, 394, 422, 425, 438, 459, 476, 494, 496, 521, 527, 528, 532, 584, 586, 632, 633, 636, 641, 648, 673], "ζ = 1/2*": [67, 70, 107, 132, 134, 179, 197, 199, 238, 254, 254, 255, 259, 277, 286, 289, 316, 317, 324, 371, 375, 382, 390, 408, 420, 421, 474, 485, 494, 495, 519, 522, 528, 531, 583, 585, 634, 635, 638, 641, 656, 672], "ζ = 1": [111, 111, 120, 120, 178, 178, 187, 187, 253, 253, 259, 259, 265, 265, 306, 306, 311, 311, 349, 349, 374, 374, 378, 378, 418, 418, 494, 494, 501, 501, 506, 506, 531, 531, 582, 582, 635, 635, 640, 640, 666, 666]}}, "density_of_states": {"bin_width_cm-1": 40, "percent_of_modes": [0, 1, 3, 6, 7, 8, 9, 7, 5, 11, 6, 6, 4, 4, 7, 9, 5, 2, 0]}, "mean_frequency_cm-1": 385, "mean_frequency_by_element_cm-1": {"Mg": 338, "Mn": 280, "O": 448}, "debye_temperature_of_the_mean_frequency_K": 738, "widest_gap_cm-1": 0, "zero_point_energy_meV_per_atom": 71.5, "vibrational_free_energy_meV_per_atom": {"50 K": 71, "100 K": 71, "200 K": 64, "298 K": 51, "600 K": -25, "1000 K": -180}, "vibrational_entropy_J_per_K_mol_atoms": {"50 K": 0.5, "100 K": 2.9, "200 K": 9.7, "298 K": 16.2, "600 K": 31.0, "1000 K": 43.1}, "isochoric_heat_capacity_J_per_K_mol_atoms": {"50 K": 1.5, "100 K": 6.0, "200 K": 14.0, "298 K": 18.5, "600 K": 23.0, "1000 K": 24.2}, "isochoric_specific_heat_at_298_K_J_per_g_K": 0.654, "mean_on_site_force_constant_N_per_m": {"Mg": 187, "Mn": 333, "O": 213}, "rms_displacement_along_one_axis_at_298_K_Å": {"Mg": 0.073, "Mn": 0.067, "O": 0.075}, "rms_displacement_along_one_axis_at_0_K_Å": {"Mg": 0.049, "Mn": 0.039, "O": 0.054}, "rms_displacement_by_axis_at_298_K_Å": {"Mg": {"c": 0.075, "perpendicular to c": 0.073}, "Mn": {"c": 0.077, "perpendicular to c": 0.061}, "O": {"c": 0.084, "perpendicular to c": 0.07}}}, "ground_state": {"method": "r²SCAN+U", "program": "dft", "energy_above_hull_meV_per_atom": 0, "magnetic_order": "antiferromagnetic"}, "notes_on_the_results": {"notes": ["The zone's boundary is listed only where a wave doubles the cell. The softest mode there has 65% of its kinetic energy on Mn and 32% on O, and moves the atoms mostly perpendicular to c. Mn moves furthest.", "The spectrum has no gap wider than 6 cm⁻¹.", "The forces are those of its calculated antiferromagnetic order at 0 K.", "The remaining notes are on the crystal's structure and ground state.", "In its magnetic order, a distortion strains the crystal by up to 0.3%, which is averaged out in the structure that is given."]}, "run_times": {"this_property": ["r²SCAN+U single point, 57 runs (spin-polarised): from 13 s (14 atoms, 6×6×6 k-mesh) to 92 s (28 atoms, 108 k-points) on 16 vCPUs (AMD EPYC), summing to 46 min.", "PBEsol+U single point, 4 runs (14 atoms, spin-polarised): from 7 s (32 k-points, light settings) to 12 s (4×4×4 k-mesh) on 4 vCPUs (AMD EPYC), summing to 36 s.", "PBEsol+U single point (14 atoms, 245 k-points, spin-polarised): 9 s on 16 vCPUs (AMD EPYC).", "PBEsol+U search for the lowest filling of the orbitals, 2 runs (14 atoms, 16 k-points, spin-polarised, light settings): 4 to 5 s each on 4 vCPUs (AMD EPYC).", "PBEsol+U relaxation (14 atoms, 4×4×4 k-mesh, spin-polarised, 5 steps): 9 s on 16 vCPUs (AMD EPYC).", "PBEsol+U single point with band energies, 4 runs (14 atoms, 245 k-points, spin-polarised): from 7 s (bands at 10 k-points) to 16 s (bands at 137 k-points) on 16 vCPUs (AMD EPYC), summing to 47 s.", "PBEsol+U DFPT permittivity and Born charges with their ground state (14 atoms, 5×5×5 k-mesh, 6×6×6 k-mesh for the field's response in a reduced basis, spin-polarised): 2.8 min on 16 vCPUs (AMD EPYC).", "phonopy, phonon spectrum and thermal properties from given force constants (14 atoms): 3 s on 4 vCPUs (AMD EPYC).", "phonopy, phonon density of states from given force constants (14 atoms): 3 s on 4 vCPUs (AMD EPYC).", "phonopy, phonon dispersion from given force constants (14 atoms): 2 s on 4 vCPUs (AMD EPYC).", "Together these used 13 vCPU-hours."]}}